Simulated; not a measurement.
{"series": "Adatoms on Os(0001)", "what_changes": "the adatom", "about": "These values are gathered from the members' own records, and the series may have further members that aren't given here. A pair of members is compared in the methods that have both. The methods disagree on it if two put it in opposite orders, each by more than any stated margin, and it's otherwise too close to tell if one is within that margin. Signs are counted likewise. A percentage is null where the mean size is within the margin. Agreement between methods doesn't show that they're right.", "quantities": [{"quantity": "barrier for hopping, in the easiest direction, in eV", "methods_and_checks": ["Plane-wave PAW in the DFT code. Sites and paths were searched on a learned potential that was corrected to each member's first method, and were converged in every semilocal one, while any hybrid's values are single points. A barrier for hopping is the highest saddle on the lowest route that was found from the adatom's lowest site to a copy of it, less that site's energy. On flat faces, mostly of metals, r²SCAN+rVV10's barriers have a median error of 26% against 87 measurements, which misses our mark of 20%."], "members": [{"member": "H", "r²SCAN+rVV10": 0.119, "PBEsol": 0.12, "RPBE": 0.102}, {"member": "B", "r²SCAN+rVV10": 0.631, "PBEsol": 0.62, "RPBE": 0.59}, {"member": "C", "r²SCAN+rVV10": 0.908, "PBEsol": 0.915, "RPBE": 0.845}, {"member": "N", "r²SCAN+rVV10": 1.039, "PBEsol": 1.025, "RPBE": 0.93}, {"member": "O", "r²SCAN+rVV10": 0.819, "PBEsol": 0.751, "RPBE": 0.667}, {"member": "F", "r²SCAN+rVV10": 0.191, "PBEsol": 0.206, "RPBE": 0.27}, {"member": "Na", "r²SCAN+rVV10": 0.01, "PBEsol": 0.012, "RPBE": 0.011}, {"member": "Mg", "r²SCAN+rVV10": 0.101, "PBEsol": 0.093, "RPBE": 0.088}, {"member": "Al", "r²SCAN+rVV10": 0.278, "PBEsol": 0.246, "RPBE": 0.233}, {"member": "Si", "r²SCAN+rVV10": 0.437, "PBEsol": 0.396, "RPBE": 0.375}, {"member": "P", "r²SCAN+rVV10": 0.556, "PBEsol": 0.519, "RPBE": 0.5}, {"member": "S", "r²SCAN+rVV10": 0.624, "PBEsol": 0.614, "RPBE": 0.573}, {"member": "Cl", "r²SCAN+rVV10": 0.201, "PBEsol": 0.237, "RPBE": 0.153}, {"member": "Ti", "r²SCAN+rVV10": 0.44, "PBEsol": 0.42, "RPBE": 0.396}, {"member": "V", "r²SCAN+rVV10": 0.513, "PBEsol": 0.513, "RPBE": 0.481}, {"member": "Cr", "note": "Its own record lists a doubt.", "r²SCAN+rVV10": 0.198, "PBEsol": 0.386, "RPBE": 0.247}, {"member": "Mn", "r²SCAN+rVV10": 0.201, "PBEsol": 0.26, "RPBE": 0.206}, {"member": "Fe", "r²SCAN+rVV10": 0.29, "PBEsol": 0.346, "RPBE": 0.287}, {"member": "Co", "r²SCAN+rVV10": 0.259, "PBEsol": 0.392, "RPBE": 0.301}, {"member": "Ni", "r²SCAN+rVV10": 0.374, "PBEsol": 0.349, "RPBE": 0.308}, {"member": "Cu", "r²SCAN+rVV10": 0.166, "PBEsol": 0.166, "RPBE": 0.133}, {"member": "Zn", "r²SCAN+rVV10": 0.137, "PBEsol": 0.131, "RPBE": 0.101}, {"member": "Ga", "r²SCAN+rVV10": 0.215, "PBEsol": 0.189, "RPBE": 0.152}, {"member": "Ge", "r²SCAN+rVV10": 0.29, "PBEsol": 0.251, "RPBE": 0.221}, {"member": "Y", "r²SCAN+rVV10": 0.249, "PBEsol": 0.238, "RPBE": 0.224}, {"member": "Zr", "r²SCAN+rVV10": 0.431, "PBEsol": 0.416, "RPBE": 0.394}, {"member": "Nb", "r²SCAN+rVV10": 0.535, "PBEsol": 0.531, "RPBE": 0.5}, {"member": "Mo", "r²SCAN+rVV10": 0.617, "PBEsol": 0.618, "RPBE": 0.582}, {"member": "Ru", "note": "Its own record lists a doubt.", "r²SCAN+rVV10": 0.482, "PBEsol": 0.658, "RPBE": 0.582}, {"member": "Rh", "r²SCAN+rVV10": 0.519, "PBEsol": 0.496, "RPBE": 0.448}, {"member": "Pd", "r²SCAN+rVV10": 0.214, "PBEsol": 0.211, "RPBE": 0.173}, {"member": "Ag", "r²SCAN+rVV10": 0.087, "PBEsol": 0.093, "RPBE": 0.071}, {"member": "In", "r²SCAN+rVV10": 0.098, "PBEsol": 0.091, "RPBE": 0.05}, {"member": "Sn", "r²SCAN+rVV10": 0.141, "PBEsol": 0.119, "RPBE": 0.098}, {"member": "Sb", "r²SCAN+rVV10": 0.232, "PBEsol": 0.207, "RPBE": 0.197}, {"member": "Hf", "r²SCAN+rVV10": 0.463, "PBEsol": 0.441, "RPBE": 0.422}, {"member": "Ta", "r²SCAN+rVV10": 0.597, "PBEsol": 0.585, "RPBE": 0.561}, {"member": "W", "r²SCAN+rVV10": 0.707, "PBEsol": 0.702, "RPBE": 0.674}, {"member": "Re", "r²SCAN+rVV10": 0.786, "PBEsol": 0.78, "RPBE": 0.747}, {"member": "Os", "r²SCAN+rVV10": 0.758, "PBEsol": 0.801, "RPBE": 0.761}, {"member": "Ir", "r²SCAN+rVV10": 0.695, "PBEsol": 0.684, "RPBE": 0.639}, {"member": "Pt", "r²SCAN+rVV10": 0.376, "PBEsol": 0.358, "RPBE": 0.315}, {"member": "Au", "r²SCAN+rVV10": 0.131, "PBEsol": 0.138, "RPBE": 0.104}, {"member": "Pb", "r²SCAN+rVV10": 0.077, "PBEsol": 0.065, "RPBE": 0.05}, {"member": "Bi", "r²SCAN+rVV10": 0.165, "PBEsol": 0.146, "RPBE": 0.135}], "agreement": {"margin": 0.02, "all methods": {"on_each_member's_sign": {"agree": 44, "disagree": 0, "too_close_to_tell": 1}, "on_each_pair's_order": {"agree": 886, "disagree": 34, "too_close_to_tell": 70}}, "PBEsol against r²SCAN+rVV10": {"on_each_member's_sign": {"agree": 44, "disagree": 0, "too_close_to_tell": 1}, "on_each_pair's_order": {"agree": 900, "disagree": 25, "too_close_to_tell": 65}, "mean_difference": 0.00396, "mean_absolute_difference_as_percent_of_the_mean_size": 7.4, "mean_absolute_difference_in_changes_between_members_as_percent_of_their_mean_size": 15.4}, "RPBE against r²SCAN+rVV10": {"on_each_member's_sign": {"agree": 44, "disagree": 0, "too_close_to_tell": 1}, "on_each_pair's_order": {"agree": 901, "disagree": 17, "too_close_to_tell": 72}, "mean_difference": -0.0324, "mean_absolute_difference_as_percent_of_the_mean_size": 11.6, "mean_absolute_difference_in_changes_between_members_as_percent_of_their_mean_size": 14.7}}}, {"quantity": "adsorption energy, in eV", "methods_and_checks": ["Plane-wave PAW in the DFT code. Sites and paths were searched on a learned potential that was corrected to each member's first method, and were converged in every semilocal one, while any hybrid's values are single points. An adsorption energy is from the clean slab and the free atom, and is negative where the atom binds. Against 26 measured adsorption energies of metal atoms, nearly all on metals, r²SCAN+rVV10's median error is 26% (0.53 eV; always guessing the measured median gives 15%), and it binds too strongly in 21. That misses our mark of 10%."], "members": [{"member": "H", "r²SCAN+rVV10": -2.956, "PBEsol": -3.05, "RPBE": -2.695}, {"member": "B", "r²SCAN+rVV10": -6.661, "PBEsol": -6.927, "RPBE": -6.109}, {"member": "C", "r²SCAN+rVV10": -7.697, "PBEsol": -8.261, "RPBE": -7.317}, {"member": "N", "r²SCAN+rVV10": -6.024, "PBEsol": -6.725, "RPBE": -5.806}, {"member": "O", "r²SCAN+rVV10": -5.798, "PBEsol": -6.307, "RPBE": -5.318}, {"member": "F", "r²SCAN+rVV10": -3.945, "PBEsol": -4.241, "RPBE": -3.68}, {"member": "Na", "r²SCAN+rVV10": -2.786, "PBEsol": -2.698, "RPBE": -2.311}, {"member": "Mg", "r²SCAN+rVV10": -2.869, "PBEsol": -2.723, "RPBE": -2.12}, {"member": "Al", "r²SCAN+rVV10": -4.572, "PBEsol": -4.54, "RPBE": -3.79}, {"member": "Si", "r²SCAN+rVV10": -5.935, "PBEsol": -6.036, "RPBE": -5.198}, {"member": "P", "r²SCAN+rVV10": -5.849, "PBEsol": -6.105, "RPBE": -5.208}, {"member": "S", "r²SCAN+rVV10": -5.984, "PBEsol": -6.259, "RPBE": -5.275}, {"member": "Cl", "r²SCAN+rVV10": -3.813, "PBEsol": -3.955, "RPBE": -3.118}, {"member": "Ti", "r²SCAN+rVV10": -6.041, "PBEsol": -6.836, "RPBE": -5.772}, {"member": "V", "r²SCAN+rVV10": -5.119, "PBEsol": -6.014, "RPBE": -4.968}, {"member": "Cr", "note": "Its own record lists a doubt.", "r²SCAN+rVV10": -3.461, "PBEsol": -3.95, "RPBE": -3.071}, {"member": "Mn", "r²SCAN+rVV10": -3.895, "PBEsol": -4.232, "RPBE": -3.316}, {"member": "Fe", "r²SCAN+rVV10": -4.672, "PBEsol": -5.145, "RPBE": -4.03}, {"member": "Co", "r²SCAN+rVV10": -4.336, "PBEsol": -5.104, "RPBE": -3.844}, {"member": "Ni", "r²SCAN+rVV10": -4.437, "PBEsol": -5.102, "RPBE": -3.977}, {"member": "Cu", "r²SCAN+rVV10": -3.859, "PBEsol": -3.816, "RPBE": -2.98}, {"member": "Zn", "r²SCAN+rVV10": -2.112, "PBEsol": -2.001, "RPBE": -1.247}, {"member": "Ga", "r²SCAN+rVV10": -3.907, "PBEsol": -3.905, "RPBE": -3.064}, {"member": "Ge", "r²SCAN+rVV10": -5.266, "PBEsol": -5.345, "RPBE": -4.446}, {"member": "Y", "r²SCAN+rVV10": -6.446, "PBEsol": -6.573, "RPBE": -5.557}, {"member": "Zr", "r²SCAN+rVV10": -7.349, "PBEsol": -7.977, "RPBE": -6.803}, {"member": "Nb", "r²SCAN+rVV10": -7.047, "PBEsol": -7.771, "RPBE": -6.574}, {"member": "Mo", "r²SCAN+rVV10": -5.244, "PBEsol": -6.25, "RPBE": -4.995}, {"member": "Ru", "note": "Its own record lists a doubt.", "r²SCAN+rVV10": -5.634, "PBEsol": -6.595, "RPBE": -5.166}, {"member": "Rh", "r²SCAN+rVV10": -5.349, "PBEsol": -6.136, "RPBE": -4.806}, {"member": "Pd", "r²SCAN+rVV10": -4.409, "PBEsol": -4.404, "RPBE": -3.359}, {"member": "Ag", "r²SCAN+rVV10": -3.127, "PBEsol": -3.064, "RPBE": -2.25}, {"member": "In", "r²SCAN+rVV10": -3.511, "PBEsol": -3.483, "RPBE": -2.7}, {"member": "Sn", "r²SCAN+rVV10": -4.803, "PBEsol": -4.848, "RPBE": -3.972}, {"member": "Sb", "r²SCAN+rVV10": -4.815, "PBEsol": -4.987, "RPBE": -4.034}, {"member": "Hf", "r²SCAN+rVV10": -7.702, "PBEsol": -7.971, "RPBE": -6.755}, {"member": "Ta", "r²SCAN+rVV10": -8.216, "PBEsol": -8.725, "RPBE": -7.375}, {"member": "W", "r²SCAN+rVV10": -7.016, "PBEsol": -7.78, "RPBE": -6.492}, {"member": "Re", "r²SCAN+rVV10": -6.364, "PBEsol": -7.108, "RPBE": -5.667}, {"member": "Os", "r²SCAN+rVV10": -6.763, "PBEsol": -7.595, "RPBE": -6.115}, {"member": "Ir", "r²SCAN+rVV10": -6.55, "PBEsol": -7.269, "RPBE": -5.834}, {"member": "Pt", "r²SCAN+rVV10": -5.873, "PBEsol": -6.119, "RPBE": -4.922}, {"member": "Au", "r²SCAN+rVV10": -3.784, "PBEsol": -3.721, "RPBE": -2.776}, {"member": "Pb", "r²SCAN+rVV10": -4.472, "PBEsol": -4.564, "RPBE": -3.714}, {"member": "Bi", "r²SCAN+rVV10": -4.402, "PBEsol": -4.65, "RPBE": -3.708}], "agreement": {"margin": 0.02, "all methods": {"on_each_member's_sign": {"agree": 45, "disagree": 0}, "on_each_pair's_order": {"agree": 921, "disagree": 57, "too_close_to_tell": 12}}, "PBEsol against r²SCAN+rVV10": {"on_each_member's_sign": {"agree": 45, "disagree": 0}, "on_each_pair's_order": {"agree": 930, "disagree": 46, "too_close_to_tell": 14}, "mean_difference": -0.355, "mean_absolute_difference_as_percent_of_the_mean_size": 7.4, "mean_absolute_difference_in_changes_between_members_as_percent_of_their_mean_size": 23.0}, "RPBE against r²SCAN+rVV10": {"on_each_member's_sign": {"agree": 45, "disagree": 0}, "on_each_pair's_order": {"agree": 944, "disagree": 34, "too_close_to_tell": 12}, "mean_difference": 0.636, "mean_absolute_difference_as_percent_of_the_mean_size": 12.4, "mean_absolute_difference_in_changes_between_members_as_percent_of_their_mean_size": 15.4}}}]}